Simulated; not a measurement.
{"formula": "FeInGaO4", "space_group": "Imma", "property": "altermagnetism and spin splitting", "method": {"name": "r²SCAN+U (U = 2.5 eV on Fe)", "program": "dft", "known_error": "Its classing of a given order agreed with a second analysis for all 137 antiferromagnets in our tests, so it is as sure as the calculated order and structure."}, "notes": ["The remaining notes are on the crystal's structure and ground state.", "In our tests on oxides, the gap in r²SCAN with a U missed measured ones by 0.5 eV on average, and was about as often too wide as too narrow.", "r²SCAN+U can choose the wrong magnetic order, or give one to a crystal that really has none."], "caution": "The crystal's structure or ground state is in some doubt; see the notes after the results.", "structure": {"cell": {"a": 5.993, "b": 6.245, "c": 8.646}, "sites": [["Fe", "4c", 0.25, 0.25, 0.25], ["In", "4a", 0, 0, 0], ["Ga", "4e", 0, 0.25, 0.6308], ["O", "8h", 0, 0.0017, 0.2508], ["O", "8i", 0.2499, 0.25, 0.4988]], "relaxed_in": "r²SCAN+U (U = 2.5 eV on Fe)", "starting_structure": "a calculated one from the Alexandria database"}, "values": {"is_altermagnet": false, "largest_spin_moment_within_a_sphere_μB": 3.5, "best_other_order_less_best_altermagnet_meV_per_magnetic_atom": -4.4}, "ground_state": {"method": "r²SCAN+U", "program": "dft", "energy_above_hull_meV_per_atom": 25, "magnetic_order": "antiferromagnetic"}, "notes_on_the_results": {"notes": ["In the calculated order, spins are opposed in all of the Fe–Fe pairs at 3.00 Å. The real crystal's pattern can be another.", "It isn't an altermagnet, since a translation takes one spin's atoms to the other's, which makes the two spins' bands the same at every k-point. Of the orders that were searched, the best altermagnet lies 4.4 meV per Fe higher. That compares the best order of each sort on the structure and k-points of the search's rougher runs, and so leaves out what each gains by relaxing.", "The remaining notes are on the crystal's structure and ground state.", "The lowest calculated mixture of competing phases rests on the fitted energy of Fe, with which that metal's compounds are usually off by 0.1 eV for each of its atoms, and seldom by over 0.3. Alloys and other metal-rich compounds of Fe are left out in r²SCAN+U, and one of them might lower the mixture."]}}